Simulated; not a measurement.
{"material": "amorphous Zr₄₂Te₅₈ oxide", "family": "optical oxide films and glasses", "design": {"base": "Te", "second": "Zr", "second_percent": 42, "third": null, "third_percent": 0, "fourth": null, "fourth_percent": 0}, "nominal_atomic_percent": {"O": 66.67, "Te": 19.33, "Zr": 14.0}, "method": "One cell of this glass, which learned potentials quenched from the melt and DFT then relaxed. One cell's values scatter about the glass's. Springs kept the hot anions from pairing. So fast a quench leaves more disorder than a real glass has, and the composition may really crystallise or unmix. VASP then calculated the cells in r²SCAN+rVV10 at one k-point, without spin. A cell counts as relaxed if no force is over 0.15 eV/Å. A learned potential proposes how the ions follow a strain or a field, and directions in which it slides are pinned. That can leave one cell's modulus a fifth too high. The moduli are Voigt's averages, an upper bound. Neighbours are counted within 1.32 times the cation's usual distance to its three nearest anions, and their means are over the cations. The mean bond length averages each kind of bond's median. The formation energy is from the elements' crystals and molecules, whose runs had their own cutoff and k-meshes, with no correction. The electrons' responses are plain r²SCAN's. The spectrum is of independent electrons on a finer mesh, with the empty bands raised by HSE06's shift. Tauc's line is fitted where α is 30,000 to 200,000 per cm, and no gap is given where it ends well below the cells' lowest transitions. The index is at 633 nm, from ε∞ in a finite field, with that spectrum's dispersion.", "check_against_measurements": {"summary": "Against measurements on dense films and bulk glasses of oxides and oxynitrides, this method's mean error, and its root-mean-square error in a change, were: density 1% low and 5% (45 cases); Young's modulus 18% low and 21% (29 cases); index 1% high and 3% (34 cases); dielectric constant κ 3% low and 37% (76 cases); Tauc gap 13% low and 23% (31 cases, and 1 with no value). Over amorphous materials of all sorts, they were 1% high and 2% for 50 bond lengths, and 1% high and 13% for 53 coordination numbers. No formation energy or thermal conductivity was compared.", "properties": {"density": {"bar": "met", "least_change_taken_as_resolved": "12%"}, "Young's modulus": {"bar": "missed, with an error in a change of 21% (23% among films), against a bar of 11% and 64% for predicting no change", "least_change_taken_as_resolved": "26%"}, "refractive index": {"bar": "missed, with an error in a change of 4.1% among films, against a bar of 3.5% and 19% for predicting no change", "least_change_taken_as_resolved": "7%"}, "dielectric constant κ": {"bar": "missed, with an error in a change of 37% (45% among films), against a bar of 15% and 90% for predicting no change", "least_change_taken_as_resolved": "57%"}, "Tauc gap": {"bar": "missed, with an error in a change of 23%, against a bar of 9% and 39% for predicting no change", "least_change_taken_as_resolved": "26%"}, "mean bond length": {"bar": "missed, with an error in a change of 2.7% among films, against a bar of 2% and 22% for predicting no change", "least_change_taken_as_resolved": "4%"}, "mean coordination number": {"bar": "missed, with an error in a change of 13% (15% among films), against a bar of 10% and 69% for predicting no change", "least_change_taken_as_resolved": "17%"}}}, "caution": "Some of these results are doubtful; see the notes after them.", "atoms_in_the_cell": {"O": 66, "Te": 19, "Zr": 14}, "density_g_per_cm3": 5.255, "youngs_modulus_gpa": 60.327, "mean_coordination": 4.939, "mean_bond_length_angstrom": 2.051, "formation_energy_ev_per_atom": -2.175, "bulk_modulus_gpa": 39.892, "shear_modulus_gpa": 24.17, "failures": [], "structure_from_the_learned_potential": {"cubic_cell_side_angstrom": 11.406, "positions_angstrom": {"O": [[1.546, 5.234, 0.534], [7.942, 1.916, 1.919], [4.367, 4.727, 5.753], [3.785, 3.976, 1.14], [10.525, 8.771, 10.381], [8.462, 3.879, 4.12], [6.633, 9.467, 2.448], [10.418, 11.355, 0.36], [2.653, 10.609, 4.031], [7.361, 4.369, 0.977], [2.21, 8.217, 3.065], [8.572, 9.027, 0.752], [1.793, 1.575, 4.769], [11.083, 0.185, 3.415], [7.208, 1.229, 4.321], [8.599, 11.006, 3.041], [4.24, 0.145, 11.007], [3.315, 7.203, 11.394], [0.928, 2.458, 6.952], [2.435, 1.251, 1.824], [3.071, 6.061, 7.723], [3.265, 3.109, 7.657], [7.759, 4.262, 9.71], [1.7, 9.827, 10.676], [5.091, 11.042, 3.906], [1.192, 7.141, 9.582], [3.492, 3.34, 3.743], [9.601, 9.608, 5.434], [7.941, 6.854, 10.99], [0.727, 4.258, 9.466], [0.717, 2.319, 11.335], [4.864, 7.961, 6.709], [1.898, 11.172, 7.129], [5.048, 1.541, 2.191], [10.094, 2.233, 5.233], [9.672, 3.423, 11.132], [10.355, 8.649, 2.812], [6.914, 0.301, 0.363], [5.14, 4.492, 8.861], [10.428, 5.213, 5.821], [1.778, 4.998, 5.447], [1.477, 7.862, 6.264], [10.528, 5.764, 10.963], [4.393, 1.707, 5.455], [7.021, 10.017, 5.426], [8.128, 1.337, 9.678], [6.393, 6.666, 8.763], [7.024, 1.536, 7.169], [8.099, 7.221, 2.3], [10.567, 2.379, 2.121], [1.038, 10.232, 1.854], [1.168, 3.903, 2.604], [4.849, 10.721, 7.199], [6.777, 5.169, 6.248], [6.072, 9.285, 10.722], [3.987, 9.572, 1.702], [10.375, 2.662, 8.812], [7.931, 7.661, 4.964], [10.001, 5.488, 2.022], [3.179, 2.691, 10.122], [3.026, 9.037, 8.589], [5.694, 2.584, 10.848], [0.538, 7.636, 0.998], [10.519, 11.252, 9.017], [6.095, 5.306, 3.489], [8.069, 10.545, 7.945]], "Te": [[1.063, 9.053, 9.11], [1.309, 6.134, 6.901], [9.494, 10.403, 10.422], [2.835, 4.747, 2.566], [0.422, 9.68, 3.577], [6.818, 8.221, 0.868], [0.844, 2.332, 9.354], [5.899, 11.115, 10.258], [5.962, 4.075, 4.911], [9.255, 3.846, 5.927], [8.76, 0.912, 7.936], [0.666, 0.754, 6.123], [3.554, 9.401, 6.792], [4.647, 2.667, 8.888], [3.887, 9.206, 3.536], [8.17, 8.889, 6.472], [2.457, 5.836, 10.393], [6.547, 5.616, 10.332], [9.916, 4.551, 9.558]], "Zr": [[8.005, 5.204, 2.585], [5.089, 6.066, 7.291], [9.257, 1.482, 3.48], [7.672, 2.524, 0.007], [3.905, 2.001, 0.577], [6.654, 0.227, 2.529], [10.038, 7.372, 0.818], [2.194, 8.676, 0.915], [8.447, 9.014, 3.555], [0.396, 0.862, 1.479], [6.013, 0.431, 5.831], [3.57, 1.09, 3.638], [11.206, 4.16, 1.07], [2.721, 3.241, 5.793]]}}, "structure_relaxed_by_dft": {"cubic_cell_side_angstrom": 11.456, "positions_angstrom": {"O": [[1.409, 5.292, 0.471], [7.968, 1.994, 1.998], [4.549, 4.433, 5.987], [3.637, 4.076, 1.365], [10.392, 8.867, 10.388], [8.641, 3.937, 4.12], [6.529, 9.59, 2.386], [10.653, 0.083, 0.027], [2.71, 10.571, 4.002], [7.32, 4.434, 1.017], [2.262, 8.166, 2.948], [8.484, 8.926, 0.946], [1.857, 1.402, 4.976], [11.122, 0.188, 3.37], [7.369, 1.153, 4.405], [8.625, 11.057, 2.859], [4.202, 0.275, 11.136], [3.259, 7.231, 11.452], [0.918, 2.445, 7.06], [2.417, 1.282, 1.934], [3.139, 5.949, 7.762], [3.283, 2.854, 7.848], [7.776, 4.299, 9.84], [1.713, 9.829, 10.584], [5.191, 11.098, 4.001], [1.256, 7.152, 9.533], [3.387, 3.232, 3.876], [9.814, 10.095, 5.244], [7.863, 6.884, 11.127], [0.772, 4.269, 9.454], [0.823, 2.448, 0.015], [4.886, 7.874, 6.646], [1.77, 11.132, 7.327], [5.039, 1.572, 2.285], [10.222, 2.239, 5.205], [9.684, 3.459, 11.28], [10.338, 8.754, 2.704], [6.878, 0.388, 0.403], [5.192, 4.453, 8.904], [10.866, 5.207, 5.374], [2.039, 4.918, 5.489], [1.629, 7.776, 6.297], [10.508, 5.797, 10.86], [4.488, 1.635, 5.524], [7.179, 9.838, 5.208], [7.948, 1.426, 9.702], [6.402, 6.671, 8.851], [6.834, 1.917, 7.158], [7.624, 7.23, 2.546], [10.658, 2.384, 2.133], [0.979, 10.286, 1.815], [1.089, 4.117, 2.741], [4.934, 10.608, 7.133], [6.892, 5.248, 6.313], [6.081, 9.402, 10.841], [3.944, 9.659, 1.639], [10.536, 2.492, 9.129], [8.648, 7.752, 5.0], [9.901, 5.649, 1.919], [3.234, 2.868, 10.304], [3.13, 8.984, 8.541], [5.675, 2.719, 11.061], [0.484, 7.716, 0.868], [10.061, 11.162, 8.74], [6.088, 5.002, 3.642], [7.73, 11.064, 7.351]], "Te": [[1.226, 9.029, 8.988], [1.422, 6.037, 6.898], [9.475, 10.526, 10.418], [2.825, 4.766, 2.917], [0.272, 9.768, 3.534], [6.682, 8.239, 0.927], [0.979, 2.368, 9.504], [5.833, 11.215, 10.394], [6.188, 3.901, 5.167], [9.627, 3.972, 5.791], [8.538, 1.239, 7.915], [0.619, 0.719, 6.289], [3.647, 9.309, 6.72], [4.706, 2.653, 9.081], [3.853, 9.153, 3.436], [8.592, 9.128, 6.314], [2.434, 5.831, 10.475], [6.538, 5.629, 10.425], [9.961, 4.434, 9.62]], "Zr": [[7.93, 5.251, 2.649], [5.179, 6.0, 7.352], [9.319, 1.448, 3.482], [7.654, 2.592, 0.092], [3.856, 2.155, 0.728], [6.655, 0.271, 2.568], [10.056, 7.438, 0.601], [2.153, 8.743, 0.846], [8.395, 9.069, 3.388], [0.436, 0.898, 1.438], [6.181, 0.304, 5.895], [3.61, 0.997, 3.746], [11.217, 4.258, 1.178], [2.829, 3.069, 5.965]]}}, "notes_on_the_results": {"known_limit": "In the comparison with measurements, five of nine films with much La or Zr had a calculated κ of 1.6 to 1.8 times the measured one, though two of LaLuO₃ had a third too little. So a rise in κ that comes from adding either may not be real. "}, "run_times": ["melt and quench on the learned potential PET-MAD-S 1.6 (with VASP's single points, to correct its pressure), 6 runs (99 to 102 atoms): 6,787 to 9,866 s each on 4 vCPUs (AMD EPYC, Intel Xeon).", "r²SCAN+rVV10 relaxation in VASP, 6 runs (99 to 102 atoms): 490 to 2,222 s each on 16 vCPUs (AMD EPYC, Intel Xeon).", "r²SCAN response to a field in VASP, 4 runs (99 to 102 atoms): 1,245 to 2,551 s each on 16 vCPUs (AMD EPYC, Intel Xeon).", "r²SCAN+rVV10 force constants in VASP, 4 runs (99 to 102 atoms): 446 to 695 s each on 16 vCPUs (AMD EPYC, Intel Xeon).", "r²SCAN+rVV10 elastic constants in VASP, 6 runs (99 to 102 atoms): 725 to 1,595 s each on 16 vCPUs (AMD EPYC, Intel Xeon).", "HSE06 levels in VASP, 4 runs (99 to 102 atoms): 213 to 285 s each on 16 vCPUs (AMD EPYC, Intel Xeon).", "r²SCAN optical spectrum in VASP, 4 runs (99 to 102 atoms): 715 to 1,093 s each on 16 vCPUs (AMD EPYC)."]}